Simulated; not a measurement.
{"formula": "SiC", "space_group": "P3m1", "property": "refractive index and optical absorption", "method": {"name": "r²SCAN by independent particles, moved to HSE06's gap, without excitons, local fields, phonons or spin–orbit coupling", "program": "dft", "known_error": "In our tests on 54 crystals with direct gaps over 1.2 eV, it missed the refractive index measured below the gap by 3% on average, while Abbe numbers were about a quarter too high, and absorption near the edge was often only half the measured."}, "notes": ["The onsets share the error of HSE06's gap. In our tests on 150 semiconductors to which it gave 1 to 4 eV, HSE06 missed the measured gap by 0.3 eV on average, and was up to about 1 eV too narrow in ionic ones.", "The remaining notes are on the crystal's structure and ground state.", "The gap in r²SCAN is typically 20 to 30% too narrow, by our tests."], "structure": {"cell": {"a": 3.078, "c": 98.218}, "sites": [["Si", "1a", 0, 0, 0], ["Si", "1a", 0, 0, 0.0513], ["Si", "1a", 0, 0, 0.1026], ["Si", "1a", 0, 0, 0.1539], ["Si", "1a", 0, 0, 0.2565], ["Si", "1a", 0, 0, 0.3078], ["Si", "1a", 0, 0, 0.4103], ["Si", "1a", 0, 0, 0.4616], ["Si", "1a", 0, 0, 0.5129], ["Si", "1a", 0, 0, 0.5898], ["Si", "1a", 0, 0, 0.6923], ["Si", "1a", 0, 0, 0.7437], ["Si", "1a", 0, 0, 0.8462], ["Si", "1a", 0, 0, 0.8975], ["Si", "1b", "1/3", "2/3", 0.0256], ["Si", "1b", "1/3", "2/3", 0.1282], ["Si", "1b", "1/3", "2/3", 0.1796], ["Si", "1b", "1/3", "2/3", 0.2309], ["Si", "1b", "1/3", "2/3", 0.3334], ["Si", "1b", "1/3", "2/3", 0.3847], ["Si", "1b", "1/3", "2/3", 0.4872], ["Si", "1b", "1/3", "2/3", 0.5385], ["Si", "1b", "1/3", "2/3", 0.6411], ["Si", "1b", "1/3", "2/3", 0.718], ["Si", "1b", "1/3", "2/3", 0.7949], ["Si", "1b", "1/3", "2/3", 0.8718], ["Si", "1b", "1/3", "2/3", 0.9487], ["Si", "1c", "2/3", "1/3", 0.0769], ["Si", "1c", "2/3", "1/3", 0.2052], ["Si", "1c", "2/3", "1/3", 0.2821], ["Si", "1c", "2/3", "1/3", 0.359], ["Si", "1c", "2/3", "1/3", 0.4359], ["Si", "1c", "2/3", "1/3", 0.5642], ["Si", "1c", "2/3", "1/3", 0.6154], ["Si", "1c", "2/3", "1/3", 0.6667], ["Si", "1c", "2/3", "1/3", 0.7693], ["Si", "1c", "2/3", "1/3", 0.8206], ["Si", "1c", "2/3", "1/3", 0.9231], ["Si", "1c", "2/3", "1/3", 0.9744], ["C", "1a", 0, 0, 0.0321], ["C", "1a", 0, 0, 0.0834], ["C", "1a", 0, 0, 0.1347], ["C", "1a", 0, 0, 0.2372], ["C", "1a", 0, 0, 0.2885], ["C", "1a", 0, 0, 0.391], ["C", "1a", 0, 0, 0.4423], ["C", "1a", 0, 0, 0.4936], ["C", "1a", 0, 0, 0.5705], ["C", "1a", 0, 0, 0.6731], ["C", "1a", 0, 0, 0.7244], ["C", "1a", 0, 0, 0.8269], ["C", "1a", 0, 0, 0.8782], ["C", "1a", 0, 0, 0.9808], ["C", "1b", "1/3", "2/3", 0.0064], ["C", "1b", "1/3", "2/3", 0.109], ["C", "1b", "1/3", "2/3", 0.1604], ["C", "1b", "1/3", "2/3", 0.2116], ["C", "1b", "1/3", "2/3", 0.3141], ["C", "1b", "1/3", "2/3", 0.3654], ["C", "1b", "1/3", "2/3", 0.4679], ["C", "1b", "1/3", "2/3", 0.5193], ["C", "1b", "1/3", "2/3", 0.6218], ["C", "1b", "1/3", "2/3", 0.6987], ["C", "1b", "1/3", "2/3", 0.7756], ["C", "1b", "1/3", "2/3", 0.8525], ["C", "1b", "1/3", "2/3", 0.9295], ["C", "1c", "2/3", "1/3", 0.0577], ["C", "1c", "2/3", "1/3", 0.1859], ["C", "1c", "2/3", "1/3", 0.2628], ["C", "1c", "2/3", "1/3", 0.3397], ["C", "1c", "2/3", "1/3", 0.4166], ["C", "1c", "2/3", "1/3", 0.5449], ["C", "1c", "2/3", "1/3", 0.5962], ["C", "1c", "2/3", "1/3", 0.6475], ["C", "1c", "2/3", "1/3", 0.75], ["C", "1c", "2/3", "1/3", 0.8013], ["C", "1c", "2/3", "1/3", 0.9039], ["C", "1c", "2/3", "1/3", 0.9552]], "relaxed_in": "r²SCAN", "starting_structure": "a calculated one from the Materials Project"}, "values": {"refractive_index_at_long_wavelengths": 2.5, "electronic_permittivity": 6.24, "refractive_index_at_589_nm": 2.57, "refractive_index_at_589_nm_by_polarisation": {"across c": 2.55, "along c": 2.6}, "birefringence_at_long_wavelengths": 0.037, "birefringence_at_589_nm": 0.045, "abbe_number": 31, "onset_of_direct_absorption_at_1_per_μm_eV": 4.65, "onset_above_band_gap_eV": 1.85, "onset_of_direct_absorption_at_10_per_μm_eV": 5.43, "direct_absorption_at_589_nm_per_μm": 0, "efficiency_of_an_ideal_solar_cell_0.5_μm_thick_by_direct_absorption_percent": 0.0}, "measured": ["Measured on SiC (3C, F-43m): electronic permittivity 6.38 (298 K).", "Measured on SiC (phase not stated): electronic permittivity 6.7 (table mostly at 300 K).", "Measured on SiC (phase not stated): electronic permittivity 6.7 (approximate).", "Measured on SiC (6H, P63mc): refractive index 2.6894 (at 498 nm).", "Measured on SiC (hexagonal moissanite, P63mc): refractive index 2.648 (single crystal, at 589 nm, in the basal plane).", "Measured on SiC (phase not stated): refractive index 2.7423 (single crystal, at 488 nm, along c).", "Measured on SiC (P63mc): refractive index 2.68 (single crystal, single value for birefringent crystal).", "Measured on SiC (2H, P63mc): refractive index 2.7121 (at 435.8 nm, in the basal plane, prism).", "Measured on SiC (6H, P63mc): refractive index 2.68 (at 620 nm, along c, 293 K).", "Measured on SiC (wurtzite, P63mc): refractive index 2.654.", "Measured on SiC (carborundum): refractive index 2.654 (at 589 nm, in the basal plane).", "Measured on SiC (moissanite, P63mc): size of the birefringence 0.043 (synthetic).", "Measured on SiC (α (4H or 6H)): size of the birefringence 0.043 (single crystal, at 589 nm).", "Measured on SiC (hexagonal (synthetic moissanite), P63mc): size of the birefringence 0.043 (single crystal, at 589 nm)."], "ground_state": {"method": "r²SCAN", "program": "dft", "energy_above_hull_meV_per_atom": 0, "magnetic_order": "none"}, "notes_on_the_results": {"notes": ["Every transition is moved up by 0.58 eV, which makes the least direct gap 4.04 eV, as in HSE06. The band gap in HSE06 is 2.80 eV, and without phonons nothing is absorbed between the two.", "The transition across r²SCAN's least direct gap, at L, is forbidden or nearly so: its Kane energy 2|p|²/m is under 0.01 eV. The first transition at that point whose mean Kane energy is 1 eV or more lies 0.69 eV higher.", "Direct absorption that is under 1 per μm, but can still matter in a thick piece, begins at the least direct gap of 4.04 eV.", "The polarisations' onsets lie close together: their spread, from where one reaches 1 per μm to where all do, is 0.08 eV.", "Up to 11 eV, the mean ε₂, smoothed by 0.1 eV, has a peak of 17 at 8.1 eV.", "Sunlight (AM1.5G) offers 3.1 mA/cm² above the band gap of 2.80 eV, of which a film 500 nm thick on a mirror, with no reflection at its front, absorbs 0.0 by direct transitions. With only the radiative loss of a perfect absorber with that gap, a film's efficiency would be 0.0%. With so indirect a gap a real film also absorbs with a phonon's help, as silicon does, and could be far more efficient."]}, "run_times": {"this_property": ["HSE06 single point with band energies (78 atoms, 36 k-points, bands at 2 k-points): 1.8 min on 32 vCPUs (AMD EPYC).", "r²SCAN single point with independent-particle optics (78 atoms, 81 k-points, 348 bands, k·p interpolation between the k-points): 1.9 min on 16 vCPUs (AMD EPYC).", "r²SCAN single point with independent-particle optics (78 atoms, 81 k-points, 1 k-point for the optics, 110 empty bands): 48 s on 16 vCPUs (AMD EPYC).", "Together these used 1.7 vCPU-hours."]}}